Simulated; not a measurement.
{"formula": "La2Rh2Al3", "space_group": "C2/m", "property": "plasma frequency and Fermi velocity", "method": {"name": "r²SCAN", "program": "The DFT code and BoltzTraP2 26.3.1", "known_error": "In our tests on 28 metals, its plasma frequencies missed the measured ones by 13% in the median and were mostly too high, most of all in the magnets Fe and FeSn, at 1.7 and 2.6 times the measured."}, "notes": ["BoltzTraP2 interpolated the bands from 1024 irreducible k-points. The sums over the Fermi surface are at 300 K, without spin–orbit coupling. The plasma frequency is Drude's, unscreened. All electrons are taken to have one mean free path λ, which isn't calculated. Correlations that make electrons heavier are left out."], "values": {"plasma_frequency_eV": 3.64, "rms_fermi_velocity_1e5_m_per_s": 4.25, "resistivity_times_mean_free_path_1e-16_ohm_m2": 17.4, "lowest_plasma_frequency_eV": 2.88, "highest_plasma_frequency_eV": 4.47, "resistivity_times_mean_free_path_along_best_axis_1e-16_ohm_m2": 12.1, "resistivity_times_mean_free_path_along_worst_axis_1e-16_ohm_m2": 25.6}, "structure": {"cell": {"a": 10.689, "b": 4.193, "c": 7.395, "beta": 118}, "sites": [["La", "4i", 0.3607, 0, 0.2331], ["Rh", "4i", 0.3748, 0, 0.7861], ["Al", "2a", 0, 0, 0], ["Al", "4i", 0.1518, 0, 0.4348]], "relaxed_in": "r²SCAN", "starting_structure": "a calculated one from the Alexandria database"}, "ground_state": {"method": "r²SCAN", "program": "dft", "energy_above_hull_meV_per_atom": 25, "magnetic_order": "none"}, "notes_on_the_results": {"notes": ["The plasma frequency is 4.47 eV along b, 3.38 at 15° from [10−1] and 2.88 at 8° from [101], with a root mean square of 3.64. On their own k-mesh, these sums have 0.59 states per eV and atom at the Fermi level.", "The resistivity times λ is 12.1 × 10⁻¹⁶ Ω m² along b, 19.7 at 12° from [10−1] and 25.6 at 11° from [101], with a harmonic mean of 17.4."]}, "run_times": {"this_property": ["r²SCAN single point with band energies, 5 runs (7 atoms, 288 k-points): from 10 s (bands at 144 k-points) to 15 s (bands at 1,024 k-points) on 16 vCPUs (AMD EPYC), summing to 56 s.", "BoltzTraP2, band interpolation and Boltzmann transport, 3 runs (7 atoms, 5 bands): from 4 s (144 irreducible k-points) to 8 s (1,024 irreducible k-points) on 4 vCPUs (AMD EPYC), summing to 17 s.", "Together these used 16 vCPU-minutes."]}}